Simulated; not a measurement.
{"formula": "CsAs4O6I", "space_group": "P6/mmm", "property": "band gap", "method": {"name": "HSE06, without phonons or spin–orbit coupling, but for the values that name the coupling", "program": "dft", "known_error": "In our tests on 150 semiconductors to which it gave 1 to 4 eV, HSE06 missed the measured gap by 0.3 eV on average, and was up to about 1 eV too narrow in ionic ones."}, "notes": ["The change that spin–orbit coupling makes to the gap is from HSE06 made self-consistent with it.", "In our tests on 16 gaps under 4 eV, HSE06 with the coupling was 0.2 eV narrower than measured on average, and it can be 1 eV narrower in an ionic crystal."], "values": {"band_gap_eV": 3.6, "gap_type": "indirect", "valence_top_at": "L", "conduction_bottom_at": "Γ", "least_direct_gap_eV": 4.2, "least_direct_gap_at": "Γ", "band_gap_with_spin_orbit_eV": 3.54, "least_direct_gap_with_spin_orbit_eV": 4.12}, "structure": {"cell": {"a": 5.3, "c": 9.621}, "sites": [["Cs", "1a", 0, 0, 0], ["As", "4h", "1/3", "2/3", 0.2981], ["O", "6i", 0.5, 0, 0.1973], ["I", "1b", 0, 0, 0.5]], "relaxed_in": "r²SCAN+rVV10", "starting_structure": "a calculated one, made by putting other elements into a structure from the Materials Project or the Crystallography Open Database and relaxing it with the learned potential PET-OMat"}, "ground_state": {"method": "r²SCAN+rVV10", "program": "dft", "energy_above_hull_meV_per_atom": 0, "band_gap_eV": 2.97, "band_gap_with_spin_orbit_eV": 2.92, "magnetic_order": "none"}, "run_times": {"this_property": ["HSE06 single point with band energies (12 atoms, 75 k-points, bands at 4 k-points): 22 s on 16 vCPUs (AMD EPYC).", "HSE06 single point (12 atoms, 32 k-points): 10 s on 16 vCPUs (AMD EPYC).", "HSE06+SOC single point (12 atoms, 32 k-points): 36 s on 16 vCPUs (AMD EPYC).", "Together these used 18 vCPU-minutes."]}}